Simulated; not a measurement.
{"material": "amorphous SiO₂/largely crystalline HfO₂ with an oxide layer of Bi", "family": "dipole layers between amorphous silica and largely crystalline hafnia", "design": {"dopant": "Bi", "codopant": null, "share": 50}, "added_cations_1e14_per_cm2": {"Bi": 7.26}, "method": "Learned potentials made this structure. NEP89 quenched the two films, and PET-MAD relaxed them, and then, with every mass set to 25 u, melted the middle of the stack at 5000 K, held it at 3200 K for 4.5 ps, cooled it to 1400 K in 9 ps and then to 100 K, and relaxed it. r²SCAN at 500 eV (PAW, Γ point, dipole correction) then relaxed it for up to 12 steps, towards 0.12 eV/Å. Atoms tagged 0 stayed where the potentials put them, and those tagged 2 moved as one body. The undoped stacks' and crystalline oxides' values were calculated beforehand in the DFT code, with the same PAW files. A threshold shift is the vacuum step of a blank, which is the same stack with a layer of HfO₂, less this stack's.", "check_against_measurements": "This method missed its check: for six elements, differences between mean shifts were 0.32 V off, where 0.25 was allowed and predicting no change gives 0.44. That supports a large change's direction, and not its size. The other quantities are unchecked. No measured shift was compared for Bi.", "limits": "There is no silicon channel, gate metal or fixed charge, and the layer was put at the interface by hand. The potentials have no explicit long-range electrostatics. PET-MAD's energies favour large dipoles more than r²SCAN's do, so it probably exaggerates differences between layers. The slab's free faces can set its gap. The melt's height is fixed by an assumed volume for each oxide, which the added thickness mostly repeats.", "note": "This is one small glass. Its step scatters from glass to glass by 0.6 to 1.2 V, depending on the layer, so only the mean of many is a prediction. A state's shares are as the DFT code divides it among the atoms, and another division would give other shares.", "zero_of_the_shifts": "The blank only adds HfO₂ to HfO₂, which should shift nothing, yet its vacuum step lies 0.26 ± 0.05 V from that of the stack with no layer, for an unknown cause. So the zero of these shifts is unsure by about that much, and those from the blank were mostly more negative than the measured ones.", "threshold_shift_of_all_cells_V": {"mean": -0.673, "standard_error": 0.064, "cells": 128, "mean_from_the_stack_with_no_layer": -0.408}, "r2SCAN": {"vacuum_step_hafnia_less_silica_eV": 0.109, "slab_gap_eV": 1.791, "highest_filled_state_shares": {"O": 0.88, "Si": 0.01, "Hf": 0.04, "Bi": 0.08}, "lowest_empty_state_shares": {"O": 0.41, "Si": 0.03, "Hf": 0.0, "Bi": 0.56}, "threshold_shift_V": -1.629, "largest_force_left_eV_per_angstrom": 0.116, "dopants": {"Bi": {"effective_coordination_number": 3.83, "oxygen_bond_angstrom": 2.198, "share_of_its_oxygens_on_Si": 0.26, "share_of_its_oxygens_on_Hf": 0.65}}, "Si_O_Si_bridges": 44, "oxygens_on_one_Si": 8, "O_O_bonds": 0}, "structure_from_the_learned_potentials": {"cell_angstrom": [10.5, 10.5, 30.0], "elements": "O Si O Si O O O Si O O Si Si O O Si Si O Si O Si O O O O O O Si O O Si Si O Si O O O O O O O O O Si O Si Si Si Si O O O O O O O O Si Si O O O O Si Si O O Si O O O O Si O O Hf O Hf O O O O O O O Hf Hf O Hf O O O O O O O O O O O Hf O Hf O O O Hf Hf O Hf O Hf O O O O Hf O O O O O Hf Hf Hf O Hf O Hf O O O O O Hf Hf O Hf Hf Hf O Hf O Hf O Bi Bi O O O O Bi Bi O O O O O O Bi Bi O Bi O Bi", "tags": "10011010111001110001011000111001110010000001100101111000100010110011111012112111111111122212211122222221211122212221212122211111222121122221112211111111111111111111", "positions_angstrom": [[7.487, 7.68, 16.059], [8.084, 5.656, 6.726], [2.458, 1.23, 7.923], [0.538, 1.457, 12.144], [4.209, 6.228, 10.075], [4.621, 7.228, 5.631], [2.497, 3.048, 9.965], [8.967, 0.831, 7.311], [3.9, 7.228, 12.551], [3.909, 9.589, 10.836], [2.925, 3.285, 11.495], [7.81, 8.662, 6.928], [7.625, 8.585, 8.561], [8.302, 6.92, 10.561], [3.25, 6.325, 11.36], [5.452, 9.926, 10.523], [8.011, 5.58, 8.355], [2.859, 3.557, 5.893], [8.404, 7.239, 6.399], [8.85, 5.348, 14.462], [5.014, 1.647, 7.369], [10.068, 6.897, 18.432], [9.685, 2.268, 11.828], [6.356, 9.006, 6.296], [0.539, 3.223, 8.091], [4.599, 8.04, 8.095], [5.894, 2.305, 11.231], [9.116, 4.454, 10.487], [9.09, 4.418, 13.135], [5.016, 5.669, 6.045], [3.93, 6.607, 8.521], [6.536, 8.785, 10.889], [1.24, 7.379, 9.334], [2.807, 4.867, 11.883], [9.648, 1.973, 6.362], [4.716, 5.544, 7.623], [0.812, 0.491, 10.815], [10.43, 6.488, 9.079], [6.643, 5.344, 5.961], [5.637, 10.237, 8.884], [2.336, 6.854, 8.279], [2.965, 3.714, 7.505], [6.07, 1.26, 8.516], [7.167, 3.095, 11.846], [4.69, 7.925, 13.952], [10.417, 3.417, 6.572], [4.815, 8.59, 6.565], [7.917, 8.426, 10.138], [9.85, 0.458, 8.605], [9.202, 9.357, 10.554], [5.907, 0.699, 11.465], [1.862, 2.41, 12.335], [1.89, 7.154, 10.869], [3.967, 4.629, 5.298], [7.546, 1.38, 7.869], [0.984, 8.976, 9.17], [7.758, 8.103, 14.519], [3.644, 0.997, 6.78], [3.87, 9.921, 6.35], [9.304, 4.615, 6.341], [4.475, 2.889, 11.797], [1.226, 3.705, 5.59], [9.0, 5.813, 9.613], [8.735, 3.589, 11.823], [8.76, 9.914, 6.523], [3.258, 1.998, 5.534], [10.438, 10.076, 9.781], [3.883, 9.358, 13.927], [5.94, 2.429, 9.625], [9.558, 9.765, 17.074], [0.53, 0.455, 13.382], [2.073, 2.758, 8.457], [0.57, 1.602, 16.145], [3.184, 9.1, 22.88], [3.162, 5.521, 20.607], [1.899, 0.042, 20.769], [1.431, 7.985, 23.165], [9.626, 3.914, 18.311], [2.745, 1.504, 18.356], [1.98, 6.961, 16.819], [6.106, 7.093, 18.291], [3.282, 6.926, 19.225], [2.427, 4.564, 15.015], [1.576, 7.801, 21.102], [3.151, 1.778, 20.349], [6.599, 3.773, 20.132], [6.928, 3.775, 18.133], [10.182, 0.072, 24.268], [8.43, 4.17, 24.694], [4.929, 4.169, 24.702], [4.426, 0.074, 20.223], [8.433, 1.364, 24.643], [1.434, 9.424, 24.692], [10.004, 1.654, 19.308], [5.235, 5.313, 20.553], [1.203, 9.227, 15.712], [10.181, 9.1, 22.879], [8.43, 9.422, 24.694], [4.931, 6.613, 24.644], [3.183, 5.32, 24.27], [10.178, 1.323, 22.683], [3.184, 0.069, 24.271], [1.428, 6.614, 24.637], [7.801, 5.49, 19.956], [1.427, 1.365, 24.641], [10.324, 0.297, 20.706], [0.496, 8.509, 17.708], [1.232, 2.522, 21.071], [6.682, 0.07, 24.27], [3.184, 3.85, 22.879], [8.43, 2.734, 23.168], [8.443, 0.053, 21.165], [6.678, 3.851, 22.881], [3.183, 1.323, 22.688], [4.932, 9.421, 24.697], [10.25, 10.456, 15.31], [6.676, 6.574, 22.688], [5.084, 2.518, 21.034], [6.679, 9.102, 22.878], [10.223, 5.517, 15.335], [10.181, 6.572, 22.684], [8.43, 7.985, 23.168], [6.68, 5.319, 24.272], [3.11, 8.994, 20.264], [4.774, 7.966, 21.116], [10.226, 7.126, 20.431], [4.664, 8.977, 17.042], [6.546, 0.349, 20.729], [1.434, 4.172, 24.694], [3.183, 6.573, 22.687], [4.935, 1.364, 24.646], [3.598, 2.393, 15.973], [8.433, 6.611, 24.638], [4.028, 6.946, 17.34], [6.548, 7.083, 20.408], [10.182, 3.848, 22.879], [4.931, 7.983, 23.169], [1.433, 2.734, 23.167], [10.182, 5.32, 24.267], [8.636, 9.458, 14.417], [10.215, 3.624, 20.26], [6.98, 1.602, 19.3], [4.93, 2.733, 23.171], [6.68, 1.325, 22.686], [8.096, 5.564, 17.567], [6.77, 9.088, 17.562], [8.425, 7.704, 21.119], [7.768, 4.698, 15.449], [8.496, 6.823, 13.823], [6.706, 9.099, 19.739], [3.088, 10.498, 16.723], [8.484, 2.117, 17.805], [10.399, 9.079, 19.627], [4.267, 6.936, 15.129], [3.056, 3.8, 19.769], [0.801, 5.308, 20.468], [8.405, 3.166, 21.058], [6.26, 8.201, 13.782], [4.506, 4.149, 15.248], [1.87, 3.098, 17.042], [2.313, 9.241, 18.347], [2.51, 9.345, 12.358], [4.358, 5.037, 17.085], [1.552, 6.438, 14.849]]}, "structure_after_r2SCAN": {"cell_angstrom": [10.5, 10.5, 30.0], "elements": "O Si O Si O O O Si O O Si Si O O Si Si O Si O Si O O O O O O Si O O Si Si O Si O O O O O O O O O Si O Si Si Si Si O O O O O O O O Si Si O O O O Si Si O O Si O O O O Si O O Hf O Hf O O O O O O O Hf Hf O Hf O O O O O O O O O O O Hf O Hf O O O Hf Hf O Hf O Hf O O O O Hf O O O O O Hf Hf Hf O Hf O Hf O O O O O Hf Hf O Hf Hf Hf O Hf O Hf O Bi Bi O O O O Bi Bi O O O O O O Bi Bi O Bi O Bi", "tags": "10011010111001110001011000111001110010000001100101111000100010110011111012112111111111122212211122222221211122212221212122211111222121122221112211111111111111111111", "positions_angstrom": [[7.293, 7.635, 16.049], [8.084, 5.656, 6.726], [2.458, 1.23, 7.923], [0.529, 1.424, 12.151], [4.177, 6.218, 10.077], [4.621, 7.228, 5.631], [2.494, 3.028, 9.961], [8.967, 0.831, 7.311], [3.79, 7.195, 12.552], [3.911, 9.616, 10.91], [2.923, 3.242, 11.498], [7.81, 8.662, 6.928], [7.625, 8.585, 8.561], [8.3, 6.914, 10.555], [3.198, 6.288, 11.356], [5.443, 9.924, 10.54], [8.011, 5.58, 8.355], [2.859, 3.557, 5.893], [8.404, 7.239, 6.399], [8.607, 5.309, 14.429], [5.014, 1.647, 7.369], [9.658, 6.732, 18.353], [9.704, 2.278, 11.841], [6.356, 9.006, 6.296], [0.539, 3.223, 8.091], [4.599, 8.04, 8.095], [5.901, 2.301, 11.214], [9.14, 4.442, 10.462], [9.038, 4.44, 13.105], [5.016, 5.669, 6.045], [3.93, 6.607, 8.521], [6.524, 8.772, 10.883], [1.234, 7.378, 9.329], [2.778, 4.821, 11.865], [9.648, 1.973, 6.362], [4.716, 5.544, 7.623], [0.799, 0.501, 10.791], [10.43, 6.488, 9.079], [6.643, 5.344, 5.961], [5.637, 10.237, 8.884], [2.336, 6.854, 8.279], [2.965, 3.714, 7.505], [6.07, 1.26, 8.516], [7.179, 3.091, 11.799], [4.475, 7.832, 14.008], [10.417, 3.417, 6.572], [4.815, 8.59, 6.565], [7.908, 8.42, 10.144], [9.85, 0.458, 8.605], [9.193, 9.355, 10.547], [5.95, 0.701, 11.447], [1.887, 2.334, 12.334], [1.847, 7.108, 10.852], [3.967, 4.629, 5.298], [7.546, 1.38, 7.869], [0.984, 8.976, 9.17], [7.527, 8.051, 14.503], [3.644, 0.997, 6.78], [3.87, 9.921, 6.35], [9.304, 4.615, 6.341], [4.477, 2.866, 11.783], [1.226, 3.705, 5.59], [9.005, 5.812, 9.616], [8.74, 3.587, 11.804], [8.76, 9.914, 6.523], [3.258, 1.998, 5.534], [10.432, 10.071, 9.779], [3.626, 9.245, 14.026], [5.918, 2.437, 9.607], [9.246, 9.69, 16.994], [0.498, 0.361, 13.339], [2.073, 2.758, 8.457], [0.261, 1.508, 16.067], [2.717, 8.946, 22.81], [2.728, 5.375, 20.566], [1.437, -0.12, 20.72], [0.965, 7.831, 23.095], [9.204, 3.759, 18.248], [2.295, 1.352, 18.32], [1.65, 6.847, 16.742], [5.711, 6.944, 18.206], [2.846, 6.767, 19.164], [2.136, 4.424, 14.934], [1.119, 7.64, 21.033], [2.697, 1.623, 20.313], [6.141, 3.609, 20.035], [6.509, 3.603, 18.031], [9.716, -0.082, 24.198], [7.964, 4.016, 24.624], [4.463, 4.015, 24.631], [3.968, -0.086, 20.182], [7.967, 1.21, 24.573], [0.967, 9.27, 24.622], [9.543, 1.489, 19.252], [4.796, 5.151, 20.482], [0.871, 9.088, 15.643], [9.714, 8.946, 22.808], [7.964, 9.268, 24.624], [4.464, 6.458, 24.574], [2.716, 5.166, 24.2], [9.712, 1.168, 22.613], [2.717, -0.085, 24.2], [0.962, 6.46, 24.567], [7.352, 5.324, 19.859], [0.961, 1.211, 24.57], [9.865, 0.128, 20.648], [0.094, 8.356, 17.638], [0.773, 2.367, 21.0], [6.215, -0.084, 24.2], [2.718, 3.696, 22.809], [7.963, 2.58, 23.098], [7.981, -0.117, 21.104], [6.211, 3.697, 22.81], [2.717, 1.169, 22.618], [4.466, 9.267, 24.627], [9.97, 10.361, 15.25], [6.21, 6.42, 22.618], [4.647, 2.353, 20.953], [6.212, 8.947, 22.808], [9.934, 5.498, 15.365], [9.715, 6.418, 22.614], [7.964, 7.831, 23.098], [6.214, 5.165, 24.202], [2.662, 8.841, 20.226], [4.315, 7.786, 21.049], [9.78, 6.973, 20.367], [4.277, 8.843, 17.019], [6.092, 0.204, 20.676], [0.968, 4.018, 24.624], [2.716, 6.419, 22.616], [4.468, 1.21, 24.576], [3.276, 2.251, 15.995], [7.966, 6.457, 24.568], [3.679, 6.796, 17.329], [6.104, 6.922, 20.35], [9.716, 3.694, 22.809], [4.465, 7.829, 23.099], [0.967, 2.58, 23.096], [9.716, 5.166, 24.197], [8.382, 9.41, 14.309], [9.758, 3.462, 20.212], [6.53, 1.41, 19.203], [4.464, 2.579, 23.1], [6.214, 1.171, 22.616], [7.739, 5.403, 17.517], [6.369, 8.97, 17.533], [7.971, 7.534, 21.04], [7.482, 4.6, 15.312], [8.243, 6.774, 13.78], [6.231, 8.94, 19.683], [2.702, 10.363, 16.698], [8.053, 1.96, 17.742], [9.953, 8.92, 19.546], [4.045, 6.788, 15.13], [2.608, 3.654, 19.725], [0.321, 5.149, 20.404], [7.929, 3.003, 20.976], [6.022, 8.169, 13.808], [4.202, 3.981, 15.272], [1.528, 2.984, 17.031], [1.891, 9.1, 18.296], [2.393, 9.315, 12.362], [3.946, 4.873, 17.094], [1.278, 6.303, 14.781]]}, "run_times": ["melt and quench of 2 cells with the learned potential PET-MAD, 64 runs (164 atoms): 2,056 to 6,137 s each on 4 vCPUs (AMD EPYC, Intel Xeon).", "r²SCAN relaxation, 128 runs (164 atoms): 102 to 1,683 s each on 16 vCPUs (AMD EPYC, Intel Xeon).", "HSE06 single point, 4 runs (164 atoms): 392 to 1,036 s each on 16 vCPUs (AMD EPYC, Intel Xeon)."]}